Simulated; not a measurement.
{"formula": "LiTl3Mn2Br9", "space_group": "P-3m1", "property": "band gap", "method": {"name": "HSE06, without phonons or spin–orbit coupling", "program": "dft", "known_error": "In our tests HSE06 and r²SCAN disagreed on which magnets are half-metals, as on Co₂MnSi and Co₂FeSi, and we have no test of one spin's gap against measurement."}, "notes": ["HSE06 exaggerates a metal's splitting of the spins, and can make a half-metal of one that really has no such gap, or no moments.", "The calculation keeps the crystal's symmetry, so it could miss a gap that needs orbitals or charges to order, or atoms to pair.", "The remaining notes are on the crystal's structure and ground state.", "r²SCAN+U+rVV10 can choose the wrong magnetic order, or give one to a crystal that really has none."], "caution": "The crystal's structure or ground state is in some doubt; see the notes after the results.", "structure": {"cell": {"a": 7.348, "c": 9.04}, "sites": [["Li", "1a", 0, 0, 0], ["Tl", "1b", 0, 0, 0.5], ["Tl", "2d", "1/3", "2/3", 0.1441], ["Mn", "2d", "1/3", "2/3", 0.6727], ["Br", "3f", 0.5, 0, 0.5], ["Br", "6i", 0.1671, 0.8329, 0.8294]], "relaxed_in": "r²SCAN+U+rVV10 (U = 1.7 eV on Mn)", "starting_structure": "a calculated one from the Alexandria database"}, "values": {"band_gap_eV": 0.0, "gap_of_one_spin_eV": 4.29, "sizes_of_the_largest_moments_within_atomic_spheres_μB": {"Mn": 4.29}}, "ground_state": {"method": "r²SCAN+U+rVV10", "program": "dft", "energy_above_hull_meV_per_atom": 62, "band_gap_eV": 0.0, "band_gap_with_spin_orbit_eV": 0.0, "magnetic_order": "ferromagnetic"}, "notes_on_the_results": {"notes": ["It is a half-metal in HSE06: the minority spin has a gap of 4.29 eV, with the Fermi level about 0.7 eV above the gap's lower edge.", "In r²SCAN+U+rVV10 it is a half-metal too.", "The remaining notes are on the crystal's structure and ground state.", "The ground state's Fermi level lies about 0.3 eV below a gap of about 2.8 eV, with 1 hole between them for every 15 atoms.", "The crystal comes out as a metal with its U, which suits insulators: a U favours moments, and an order of charges or orbitals that would open a gap can be missed."]}, "run_times": {"this_property": ["HSE06 single point with band energies (15 atoms, 36 k-points, bands at 5 k-points, spin-polarised): 66 s on 16 vCPUs (Intel Xeon).", "HSE06 single point with band energies (15 atoms, 36 k-points, bands at 5 k-points, spin-polarised): 82 s on 32 vCPUs (Intel Xeon).", "PBEsol+U single point, 2 runs (15 atoms, 9 k-points, spin-polarised): 11 to 12 s each on 4 vCPUs (Intel Xeon).", "PBEsol+U search for the lowest filling of the orbitals (15 atoms, 9 k-points, spin-polarised, light settings): 14 s on 4 vCPUs (Intel Xeon).", "Together these used 64 vCPU-minutes."]}}